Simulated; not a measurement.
{"formula": "KCuScSe3", "space_group": "P2_1/m", "property": "relaxed structure and formation energy", "method": {"name": "r²SCAN+rVV10", "program": "dft"}, "notes": ["A learned potential took the relaxation's first steps, and DFT finished it. No distortion of lower symmetry was looked for, except any that an order of spins or orbitals brings, so the crystal may be unstable against one.", "The hull is built from a list of measured and predicted phases of these elements, in the same method. Most of those were relaxed by a learned potential and then loosely by DFT, which in a few left the potential's cell as it was.", "In our tests the cohesive energies of 22 transition metals missed by 0.4 eV per atom on average, and a compound carries its elements' errors in proportion.", "The states at the Fermi level are averaged over about 0.1 eV.", "A label such as Se1 counts that element's sites, in the structure's order.", "The formation energy is relative to bcc K, fcc Cu, hcp Sc (ferromagnetic in r²SCAN+rVV10, unlike the real metal; the moments lower that metal by about 40 meV per Sc atom) and trigonal Se.", "Our list of phases has no other structure of this formula, so none was compared."], "structure": {"cell": {"a": 8.833, "b": 3.838, "c": 9.4, "beta": 111.71}, "sites": [["K", "2e", 0.2122, 0.25, 0.2414], ["Cu", "2e", 0.0817, 0.25, 0.598], ["Sc", "2e", 0.6751, 0.25, 0.1433], ["Se", "2e", 0.1143, 0.25, 0.8622], ["Se", "2e", 0.5324, 0.25, 0.8377], ["Se", "2e", 0.7877, 0.25, 0.4628]], "relaxed_in": "r²SCAN+rVV10", "before_relaxation": {"source": "a calculated one from the Alexandria database", "space_group": "P2_1/m", "cell": {"a": 9.008, "b": 3.877, "c": 9.647, "beta": 112.88}, "sites": [["K", "2e", 0.2127, 0.25, 0.2394], ["Cu", "2e", 0.082, 0.25, 0.5985], ["Sc", "2e", 0.6744, 0.25, 0.1446], ["Se", "2e", 0.1179, 0.25, 0.8602], ["Se", "2e", 0.5324, 0.25, 0.8412], ["Se", "2e", 0.7871, 0.25, 0.4603]]}}, "values": {"formation_energy_eV_per_atom": -1.294, "energy_above_hull_meV_per_atom": 30, "cohesive_energy_eV_per_atom": 4.19, "band_gap_eV": 0.0, "states_at_fermi_level_per_eV_per_atom": 0.45, "unenhanced_sommerfeld_coefficient_mJ_per_K2_per_mol_of_atoms": 1.05, "density_g_per_cm3": 4.31, "volume_Å3_per_atom": 24.67, "magnetic_order": "none", "dimensions_of_bonding": 3, "is_polar": false, "nearest_neighbours_Å": {"Cu–Se": 2.39, "Sc–Se": 2.68, "K–Se": 3.25}, "neighbours": {"K": "7 Se at 3.25 to 3.38 Å", "Cu": "4 Se (1 at 2.39, 2 at 2.41 and 1 at 2.43 Å), 2 Cu at 2.68 Å and 2 Sc at 3.22 Å [CuSe₄ tetrahedron, angles 104 to 113°]", "Sc": "6 Se at 2.68 to 2.79 Å and 2 Cu at 3.22 Å [ScSe₆ octahedron, angles 85 to 93°]", "Se1": "1 Cu at 2.39 Å, 2 Sc at 2.69 Å and 3 K (2 at 3.30 and 1 at 3.34 Å)", "Se2": "3 Sc (1 at 2.68 and 2 at 2.70 Å) and 2 K at 3.25 Å", "Se3": "3 Cu (2 at 2.41 and 1 at 2.43 Å), 1 Sc at 2.79 Å and 2 K at 3.38 Å"}, "shortest_distances_of_other_pairs_Å": {"Sc–Sc": 3.79, "K–K": 3.84, "K–Cu": 3.93}, "lowest_mixture_of_other_formulas": [{"formula": "KScSe2", "space_group": "R-3m", "share_of_atoms": 0.667, "formation_energy_eV_per_atom": -1.891, "structure_is_by_analogy": true}, {"formula": "CuSe", "space_group": "P-3m1", "share_of_atoms": 0.333, "formation_energy_eV_per_atom": -0.189, "structure_is_from": "our own calculations"}], "energy_above_that_mixture_meV_per_atom": 30}, "notes_on_the_results": {"notes": ["Through its 4 Se, Cu shares edges with 2 Cu and 2 Sc, and corners with 2 Cu (Cu–Se–Cu 105°) and 1 Sc. Through its 6 Se, Sc shares edges with 2 Cu and 4 Sc, and a corner with 1 Cu. That count leaves out K.", "No lower state came from starting with parallel or opposed spins."], "on_the_method": {"known_error": "On compounds with a large volume per atom in our tests, it missed measured formation enthalpies by 0.06 eV per atom and volumes by 1.7% on average. Its competing phases and elements may have used any of our builds. Put on one zero, their energies agreed within 0.13 meV per atom in nine of ten, but about one magnetic run in fifty ended in another state."}}, "run_times": {"relaxation_and_ground_state": ["The learned potential PET-MAD, first guess at the structure, which DFT may not use (12 atoms): 10 s on 4 vCPUs (AMD EPYC).", "r²SCAN+rVV10 single point (12 atoms, 36 k-points, spin-polarised): 58 s on 4 vCPUs (Intel Xeon).", "r²SCAN+rVV10 single point, 12 runs: from 4 s (12 atoms, 120 k-points, light settings) to 44 s (24 atoms, 60 k-points, spin-polarised, light settings) on 16 vCPUs, summing to 4.1 min.", "r²SCAN+rVV10 relaxation, 2 runs (12 atoms): 17 s (320 k-points, 4 steps) and 20 s (120 k-points, 7 steps) on 16 vCPUs.", "r²SCAN+rVV10 single point with band energies (12 atoms, 150 k-points, bands at 234 k-points): 27 s on 16 vCPUs (Intel Xeon).", "Together these used 87 vCPU-minutes."]}}